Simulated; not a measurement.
{"formula": "TaNi2", "space_group": "I4/mmm", "property": "relaxed structure and formation energy", "method": {"name": "r²SCAN", "program": "dft", "known_error": "On alloys and other crystals with few anions or none in our tests, it missed measured formation enthalpies by 0.05 eV per atom and volumes by 1.5% on average. Its competing phases and elements may have used any of our builds. Put on one zero, their energies agreed within 0.13 meV per atom in nine of ten, but about one magnetic run in fifty ended in another state."}, "notes": ["The values with spin–orbit coupling rest on a further run, with no atom moved. All the others leave it out.", "The hull is built from a list of measured and predicted phases of these elements, in the same method. Most of those were relaxed by a learned potential and then loosely by DFT, which in a few left the potential's cell as it was.", "In our tests the cohesive energies of 22 transition metals missed by 0.4 eV per atom on average, and a compound carries its elements' errors in proportion.", "The states at the Fermi level are averaged over about 0.1 eV.", "The formation energy is relative to bcc Ta and ferromagnetic fcc Ni."], "values": {"formation_energy_eV_per_atom": -0.319, "energy_above_hull_meV_per_atom": 4, "cohesive_energy_eV_per_atom": 6.07, "band_gap_eV": 0.0, "states_at_fermi_level_per_eV_per_atom": 0.39, "unenhanced_sommerfeld_coefficient_mJ_per_K2_per_mol_of_atoms": 0.92, "density_g_per_cm3": 12.8, "volume_Å3_per_atom": 12.9, "magnetic_order": "none", "formation_energy_with_spin_orbit_eV_per_atom": -0.325, "band_gap_with_spin_orbit_eV": 0.0, "states_at_fermi_level_with_spin_orbit_per_eV_per_atom": 0.4, "dimensions_of_bonding": 3, "is_polar": false, "nearest_neighbours_Å": {"Ta–Ni": 2.58}, "neighbours": {"Ta": "10 Ni (8 at 2.58 and 2 at 2.61 Å) and 4 Ta at 3.14 Å", "Ni": "5 Ta (4 at 2.58 and 1 at 2.61 Å) and 5 Ni (4 at 2.58 and 1 at 2.60 Å)"}, "lowest_mixture_of_other_formulas": [{"formula": "TaNi3", "space_group": "I4/mmm", "share_of_atoms": 0.8, "formation_energy_eV_per_atom": -0.341, "structure_is_from": "the Materials Project"}, {"formula": "Ta2Ni", "space_group": "I4/mcm", "share_of_atoms": 0.2, "formation_energy_eV_per_atom": -0.253, "structure_is_from": "the Materials Project"}], "energy_above_that_mixture_meV_per_atom": 4}, "measured": ["Measured at an unlisted temperature: a = 3.160 Å and c = 7.950 Å (Kristallografiya 12, 350, 1967; COD 1522278). The relaxed volume is 2.5% smaller. In the measured cell, the relaxed fractional coordinates put every atom within 0.01 Å of its measured place.", "Measured: volume 13.11 Å³/atom (diffraction).", "Measured: volume 13.23 Å³/atom (diffraction)."], "structure": {"cell": {"a": 3.145, "c": 7.827}, "sites": [["Ta", "2a", 0, 0, 0], ["Ni", "4e", 0, 0, 0.3336]], "relaxed_in": "r²SCAN", "before_relaxation": {"source": "a guess, made by putting other elements into a known structure and scaling its cell", "space_group": "Immm", "cell": {"a": 2.645, "b": 3.669, "c": 7.899}, "sites": [["Ta", "2a", 0, 0, 0], ["Ni", "4i", 0, 0, 0.334]]}}, "notes_on_the_results": {"notes": ["DFT reaches this structure both by itself and after a learned potential has taken the relaxation's first steps. No distortion of lower symmetry was looked for, except any that an order of spins or orbitals brings, so the crystal may be unstable against one.", "The crystal's relaxation began in space group Immm with 3 atoms in the primitive cell, and ended within 0.03 Å of the higher symmetry of space group I4/mmm.", "Learned potentials relaxed some other structures of this formula and put them higher, and DFT didn't calculate them. The nearest are in space groups Fd-3m and P6_3/mmc, and are estimated to lie about 90 and 90 meV per atom higher.", "The relaxed crystal is itself among the listed phases, one from the Materials Project, and the Materials Project or the COD lists a sample in its space group.", "No lower state came from starting with parallel spins."]}, "run_times": {"relaxation_and_ground_state": ["The learned potential PET-OMat, first guess at the structure, which DFT may not use (3 atoms): 9 s on 4 vCPUs (AMD EPYC).", "r²SCAN single point, 5 runs (3 atoms): from 6 s to 17 s (both of those: 240 k-points, spin-polarised) on 4 vCPUs (Intel Xeon), summing to 49 s.", "r²SCAN relaxation, 3 runs (3 atoms): from 5 s (432 k-points, 2 steps) to 14 s (960 k-points, 7 steps) on 4 vCPUs (Intel Xeon), summing to 30 s.", "r²SCAN relaxation (3 atoms, 5,400 k-points, 4 steps): 13 s on 16 vCPUs (Intel Xeon).", "r²SCAN single point with band energies (3 atoms, 1,125 k-points, bands at 811 k-points): 37 s on 4 vCPUs (Intel Xeon).", "r²SCAN single point with density of states (3 atoms, 3,600 k-points): 25 s on 4 vCPUs (Intel Xeon).", "r²SCAN+SOC single point with density of states (3 atoms, 3,600 k-points): 19 s on 16 vCPUs (Intel Xeon).", "Together these used 19 vCPU-minutes."]}}